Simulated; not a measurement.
{"series": "Responses to fields and strains: GaN with 16 X on cation sites, in a cell of 48 formula units, as a film at 0% strain", "what_changes": "the element X", "about": "These values are gathered from the members' own records, and the series may have further members that aren't given here. A pair of members is compared in the methods that have both. The methods disagree on it if two put it in opposite orders, each by more than any stated margin, and it's otherwise too close to tell if one is within that margin. Signs are counted likewise. A percentage is null where the mean size is within the margin. Agreement between methods doesn't show that they're right.", "quantities": [{"quantity": "the wurtzite phase's static permittivity along c", "methods_and_checks": ["DFT, for one domain at 0 K, from structures that the learned potential PET-MAD proposed. Each functional has its own relaxations. Against measurements, the static permittivity of stress-free cells in r²SCAN+rVV10 had errors of +0 to +1% (2 values) in GaN."], "members": [{"member": "Sc", "r²SCAN+rVV10": 13.15, "r²SCAN": 13.19, "PBEsol": 13.89, "LDA": 13.53}, {"member": "Y", "r²SCAN+rVV10": 15.05, "r²SCAN": 15.17, "PBEsol": 15.86, "LDA": 15.36}, {"member": "Gd", "r²SCAN+rVV10": 15.0, "r²SCAN": 15.15, "PBEsol": 15.79, "LDA": 15.3}, {"member": "La", "r²SCAN+rVV10": 19.72, "r²SCAN": 20.06, "PBEsol": 20.97, "LDA": 20.69}, {"member": "Lu", "r²SCAN+rVV10": 12.94, "r²SCAN": 12.98, "PBEsol": 13.62, "LDA": 13.19}, {"member": "In", "r²SCAN+rVV10": 11.85, "r²SCAN": 11.96, "PBEsol": 12.8, "LDA": 12.15}], "agreement": {"margin": 0.05, "all methods": {"on_each_member's_sign": {"agree": 6, "disagree": 0}, "on_each_pair's_order": {"agree": 14, "disagree": 0, "too_close_to_tell": 1}}, "r²SCAN against r²SCAN+rVV10": {"on_each_member's_sign": {"agree": 6, "disagree": 0}, "on_each_pair's_order": {"agree": 14, "disagree": 0, "too_close_to_tell": 1}, "mean_difference": 0.133, "mean_absolute_difference_as_percent_of_the_mean_size": 0.9, "mean_absolute_difference_in_changes_between_members_as_percent_of_their_mean_size": 3.9}, "PBEsol against r²SCAN+rVV10": {"on_each_member's_sign": {"agree": 6, "disagree": 0}, "on_each_pair's_order": {"agree": 14, "disagree": 0, "too_close_to_tell": 1}, "mean_difference": 0.87, "mean_absolute_difference_as_percent_of_the_mean_size": 6.0, "mean_absolute_difference_in_changes_between_members_as_percent_of_their_mean_size": 7.4}, "LDA against r²SCAN+rVV10": {"on_each_member's_sign": {"agree": 6, "disagree": 0}, "on_each_pair's_order": {"agree": 14, "disagree": 0, "too_close_to_tell": 1}, "mean_difference": 0.418, "mean_absolute_difference_as_percent_of_the_mean_size": 2.9, "mean_absolute_difference_in_changes_between_members_as_percent_of_their_mean_size": 8.1}}}, {"quantity": "the wurtzite phase's e33, in C/m²", "methods_and_checks": ["DFT, for one domain at 0 K, from structures that the learned potential PET-MAD proposed. Each functional has its own relaxations. This quantity wasn't checked against measurements in GaN."], "members": [{"member": "Sc", "r²SCAN+rVV10": 1.75, "r²SCAN": 1.64, "PBEsol": 1.71, "LDA": 1.83}, {"member": "Y", "r²SCAN+rVV10": 1.88, "r²SCAN": 1.81, "PBEsol": 1.91, "LDA": 1.99}, {"member": "Gd", "r²SCAN+rVV10": 1.59, "r²SCAN": 1.52, "PBEsol": 1.62, "LDA": 1.69}, {"member": "La", "r²SCAN+rVV10": 1.05, "r²SCAN": 0.95, "PBEsol": 1.14, "LDA": 1.15}, {"member": "Lu", "r²SCAN+rVV10": 1.75, "r²SCAN": 1.66, "PBEsol": 1.71, "LDA": 1.79}, {"member": "In", "r²SCAN+rVV10": 0.98, "r²SCAN": 0.91, "PBEsol": 0.91, "LDA": 0.98}], "agreement": {"margin": 0.015, "all methods": {"on_each_member's_sign": {"agree": 6, "disagree": 0}, "on_each_pair's_order": {"agree": 14, "disagree": 1}}, "r²SCAN against r²SCAN+rVV10": {"on_each_member's_sign": {"agree": 6, "disagree": 0}, "on_each_pair's_order": {"agree": 14, "disagree": 0, "too_close_to_tell": 1}, "mean_difference": -0.085, "mean_absolute_difference_as_percent_of_the_mean_size": 5.7, "mean_absolute_difference_in_changes_between_members_as_percent_of_their_mean_size": 4.6}, "PBEsol against r²SCAN+rVV10": {"on_each_member's_sign": {"agree": 6, "disagree": 0}, "on_each_pair's_order": {"agree": 14, "disagree": 0, "too_close_to_tell": 1}, "mean_difference": 0.0, "mean_absolute_difference_as_percent_of_the_mean_size": 3.3, "mean_absolute_difference_in_changes_between_members_as_percent_of_their_mean_size": 16.0}, "LDA against r²SCAN+rVV10": {"on_each_member's_sign": {"agree": 6, "disagree": 0}, "on_each_pair's_order": {"agree": 14, "disagree": 0, "too_close_to_tell": 1}, "mean_difference": 0.0717, "mean_absolute_difference_as_percent_of_the_mean_size": 4.8, "mean_absolute_difference_in_changes_between_members_as_percent_of_their_mean_size": 11.1}}}, {"quantity": "the wurtzite phase's d33 with its plane clamped, in pm/V", "methods_and_checks": ["DFT, for one domain at 0 K, from structures that the learned potential PET-MAD proposed. Each functional has its own relaxations. This quantity wasn't checked against measurements in GaN."], "members": [{"member": "Sc", "r²SCAN+rVV10": 7.49, "r²SCAN": 6.95, "PBEsol": 7.68, "LDA": 7.9}, {"member": "Y", "r²SCAN+rVV10": 8.72, "r²SCAN": 8.46, "PBEsol": 9.48, "LDA": 9.28}, {"member": "Gd", "r²SCAN+rVV10": 7.08, "r²SCAN": 6.83, "PBEsol": 7.72, "LDA": 7.56}, {"member": "La", "r²SCAN+rVV10": 4.96, "r²SCAN": 4.57, "PBEsol": 5.7, "LDA": 5.37}, {"member": "Lu", "r²SCAN+rVV10": 7.79, "r²SCAN": 7.4, "PBEsol": 8.03, "LDA": 7.93}, {"member": "In", "r²SCAN+rVV10": 2.99, "r²SCAN": 2.82, "PBEsol": 2.92, "LDA": 2.92}], "agreement": {"margin": 0.05, "all methods": {"on_each_member's_sign": {"agree": 6, "disagree": 0}, "on_each_pair's_order": {"agree": 13, "disagree": 0, "too_close_to_tell": 2}}, "r²SCAN against r²SCAN+rVV10": {"on_each_member's_sign": {"agree": 6, "disagree": 0}, "on_each_pair's_order": {"agree": 15, "disagree": 0}, "mean_difference": -0.333, "mean_absolute_difference_as_percent_of_the_mean_size": 5.1, "mean_absolute_difference_in_changes_between_members_as_percent_of_their_mean_size": 6.4}, "PBEsol against r²SCAN+rVV10": {"on_each_member's_sign": {"agree": 6, "disagree": 0}, "on_each_pair's_order": {"agree": 14, "disagree": 0, "too_close_to_tell": 1}, "mean_difference": 0.417, "mean_absolute_difference_as_percent_of_the_mean_size": 6.8, "mean_absolute_difference_in_changes_between_members_as_percent_of_their_mean_size": 16.5}, "LDA against r²SCAN+rVV10": {"on_each_member's_sign": {"agree": 6, "disagree": 0}, "on_each_pair's_order": {"agree": 14, "disagree": 0, "too_close_to_tell": 1}, "mean_difference": 0.322, "mean_absolute_difference_as_percent_of_the_mean_size": 5.3, "mean_absolute_difference_in_changes_between_members_as_percent_of_their_mean_size": 11.1}}}, {"quantity": "the wurtzite phase's thickness coupling kt², in %", "methods_and_checks": ["DFT, for one domain at 0 K, from structures that the learned potential PET-MAD proposed. Each functional has its own relaxations. This quantity wasn't checked against measurements in GaN."], "members": [{"member": "Sc", "r²SCAN+rVV10": 10.1, "r²SCAN": 8.9, "PBEsol": 9.6, "LDA": 10.8}, {"member": "Y", "r²SCAN+rVV10": 11.0, "r²SCAN": 10.2, "PBEsol": 11.4, "LDA": 11.9}, {"member": "Gd", "r²SCAN+rVV10": 7.8, "r²SCAN": 7.2, "PBEsol": 8.2, "LDA": 8.6}, {"member": "La", "r²SCAN+rVV10": 2.9, "r²SCAN": 2.4, "PBEsol": 3.4, "LDA": 3.3}, {"member": "Lu", "r²SCAN+rVV10": 10.7, "r²SCAN": 9.7, "PBEsol": 10.2, "LDA": 10.9}, {"member": "In", "r²SCAN+rVV10": 2.7, "r²SCAN": 2.4, "PBEsol": 2.3, "LDA": 2.6}], "agreement": {"margin": 0.15, "all methods": {"on_each_member's_sign": {"agree": 6, "disagree": 0}, "on_each_pair's_order": {"agree": 13, "disagree": 0, "too_close_to_tell": 2}}, "r²SCAN against r²SCAN+rVV10": {"on_each_member's_sign": {"agree": 6, "disagree": 0}, "on_each_pair's_order": {"agree": 14, "disagree": 0, "too_close_to_tell": 1}, "mean_difference": -0.733, "mean_absolute_difference_as_percent_of_the_mean_size": 9.7, "mean_absolute_difference_in_changes_between_members_as_percent_of_their_mean_size": 9.2}, "PBEsol against r²SCAN+rVV10": {"on_each_member's_sign": {"agree": 6, "disagree": 0}, "on_each_pair's_order": {"agree": 15, "disagree": 0}, "mean_difference": -0.0167, "mean_absolute_difference_as_percent_of_the_mean_size": 6.0, "mean_absolute_difference_in_changes_between_members_as_percent_of_their_mean_size": 12.6}, "LDA against r²SCAN+rVV10": {"on_each_member's_sign": {"agree": 6, "disagree": 0}, "on_each_pair's_order": {"agree": 14, "disagree": 0, "too_close_to_tell": 1}, "mean_difference": 0.483, "mean_absolute_difference_as_percent_of_the_mean_size": 6.9, "mean_absolute_difference_in_changes_between_members_as_percent_of_their_mean_size": 10.6}}}, {"quantity": "the wurtzite phase's C33, in GPa", "methods_and_checks": ["DFT, for one domain at 0 K, from structures that the learned potential PET-MAD proposed. Each functional has its own relaxations. Against measurements, the stiffness of stress-free cells in r²SCAN+rVV10 had errors of −2 to +5% (5 values) in GaN."], "members": [{"member": "Sc", "r²SCAN+rVV10": 234.0, "r²SCAN": 236.0, "PBEsol": 222.0, "LDA": 232.0}, {"member": "Y", "r²SCAN+rVV10": 216.0, "r²SCAN": 214.0, "PBEsol": 202.0, "LDA": 214.0}, {"member": "Gd", "r²SCAN+rVV10": 224.0, "r²SCAN": 222.0, "PBEsol": 210.0, "LDA": 224.0}, {"member": "La", "r²SCAN+rVV10": 211.0, "r²SCAN": 209.0, "PBEsol": 200.0, "LDA": 215.0}, {"member": "Lu", "r²SCAN+rVV10": 225.0, "r²SCAN": 225.0, "PBEsol": 213.0, "LDA": 226.0}, {"member": "In", "r²SCAN+rVV10": 328.0, "r²SCAN": 324.0, "PBEsol": 313.0, "LDA": 335.0}], "agreement": {"margin": 1.5, "all methods": {"on_each_member's_sign": {"agree": 6, "disagree": 0}, "on_each_pair's_order": {"agree": 13, "disagree": 0, "too_close_to_tell": 2}}, "r²SCAN against r²SCAN+rVV10": {"on_each_member's_sign": {"agree": 6, "disagree": 0}, "on_each_pair's_order": {"agree": 14, "disagree": 0, "too_close_to_tell": 1}, "mean_difference": -1.33, "mean_absolute_difference_as_percent_of_the_mean_size": 0.8, "mean_absolute_difference_in_changes_between_members_as_percent_of_their_mean_size": 5.6}, "PBEsol against r²SCAN+rVV10": {"on_each_member's_sign": {"agree": 6, "disagree": 0}, "on_each_pair's_order": {"agree": 14, "disagree": 0, "too_close_to_tell": 1}, "mean_difference": -13.0, "mean_absolute_difference_as_percent_of_the_mean_size": 5.4, "mean_absolute_difference_in_changes_between_members_as_percent_of_their_mean_size": 4.4}, "LDA against r²SCAN+rVV10": {"on_each_member's_sign": {"agree": 6, "disagree": 0}, "on_each_pair's_order": {"agree": 13, "disagree": 0, "too_close_to_tell": 2}, "mean_difference": 1.33, "mean_absolute_difference_as_percent_of_the_mean_size": 1.1, "mean_absolute_difference_in_changes_between_members_as_percent_of_their_mean_size": 10.0}}}]}